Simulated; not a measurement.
{"formula": "MoPt", "space_group": "Pmma", "property": "electric field gradients and quadrupole couplings", "method": {"name": "r²SCAN", "program": "dft", "known_error": "In our tests on 74 crystals, 83 quadrupole couplings of various elements lay typically 10% from the measured ones, and within 25% four times in five, though small ones can be far off."}, "notes": ["The gradients are for atoms at rest. Vzz is the tensor's principal value of largest size. A coupling is the size of eQVzz/h, for the isotope's tabulated quadrupole moment Q (Stone, IAEA, INDC(NDS)-0833, 2021).", "Spin–orbit coupling is left out, which can move the gradients at and beside Pt. In our tests it moved some heavy elements' by next to nothing, and Bi's in Bi₂Se₃ by over half."], "values": {"sites": {"Mo": {"Vzz_1e21_V_per_m2": -5.3, "asymmetry": 0.19, "Vzz_axis": "along a", "isotope": "95Mo", "quadrupole_coupling_size_MHz": 2.82, "highest_NQR_line_MHz": 0.84}, "Pt": {"Vzz_1e21_V_per_m2": null}}}, "structure": {"cell": {"a": 4.476, "b": 2.729, "c": 4.952}, "sites": [["Mo", "2e", 0.25, 0, 0.1623], ["Pt", "2f", 0.25, 0.5, 0.6632]], "relaxed_in": "r²SCAN", "starting_structure": "a calculated one from the Materials Project"}, "ground_state": {"method": "r²SCAN", "program": "dft", "energy_above_hull_meV_per_atom": 0, "magnetic_order": "none"}, "notes_on_the_results": {"notes": ["In 10²¹ V/m², Vzz comes out as +7.57 (asymmetry 0.04) at Pt. That isn't given as a value, since it's what is left of large parts that cancel, on which our codes have disagreed.", "By Löwdin's projections, Mo's d orbitals hold 5.28 electrons, and dxy + dx²−y² − (dxz + dyz)/2 − dz² is −0.06, with z along the axis of Vzz. These counts move charge from anions to cations, so they compare only between sites with like neighbours, and to about 0.03 electron. A positive imbalance makes Vzz more positive, but uneven p orbitals, which aren't counted, often outweigh it."]}, "run_times": {"this_property": ["r²SCAN single point with electric field gradients, 2 runs (4 atoms): 13 s (6,336 k-points) and 29 s (16,128 k-points) on 16 vCPUs.", "r²SCAN single point (4 atoms, 3,520 k-points): 42 s on 4 vCPUs (Intel Xeon).", "Together these used 14 vCPU-minutes."]}}